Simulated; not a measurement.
{"formula": "K7O2BrCl2", "space_group": "I4/mmm", "property": "Bader charges", "method": {"name": "r²SCAN+rVV10, with Bader's analysis of the density", "program": "our DFT code", "known_error": "In our tests on over 100 crystals, our DFT code's and VASP's mean charges of an element differed by 0.01 e in the median, and by about 0.3 e at most, in perchlorates, where our DFT code's match a calculation with all the electrons."}, "notes": ["A Bader charge is not an oxidation state: in a salt it's usually smaller, and in an alloy it also counts how the atoms share the space.", "Our own script averages the atoms' charges, and gives any maximum of the density on a bond between two like atoms of a non-metal or metalloid to those atoms.", "The remaining notes are on the crystal's structure and ground state.", "The gap in r²SCAN+rVV10 is typically 20 to 30% too narrow, by our tests."], "values": {"mean_charges_e": {"K": 0.8, "O": -1.52, "Br": -0.85, "Cl": -0.88}, "mean_basin_volumes_Å3": {"K": 22.1, "O": 19.8, "Br": 47.3, "Cl": 42.7}}, "structure": {"cell": {"a": 5.094, "c": 25.925}, "sites": [["K", "2a", 0, 0, 0], ["K", "4e", 0, 0, 0.1965], ["K", "8g", 0, 0.5, 0.0986], ["O", "4e", 0, 0, 0.1004], ["Br", "2b", 0, 0, 0.5], ["Cl", "4e", 0, 0, 0.317]], "relaxed_in": "r²SCAN+rVV10", "starting_structure": "a calculated one from the Alexandria database"}, "ground_state": {"method": "r²SCAN+rVV10", "program": "our DFT code", "energy_above_hull_meV_per_atom": 21, "magnetic_order": "none"}, "notes_on_the_results": {"notes": ["The basins leave out 3% of the cell, where the density is under 0.001 electrons per bohr³."]}, "run_times": {"this_property": ["Our DFT code, r²SCAN+rVV10 single point with Bader charges (12 atoms, 100 k-points): 27 s on 4 vCPUs (Intel Xeon)."]}}